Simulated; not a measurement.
{"formula": "TaV", "space_group": "P6_3/mmc", "property": "electric field gradients and quadrupole couplings", "method": {"name": "r²SCAN", "program": "dft", "known_error": "In our tests on 74 crystals, 83 quadrupole couplings of various elements lay typically 10% from the measured ones, and within 25% four times in five, though small ones can be far off."}, "notes": ["The gradients are for atoms at rest. Vzz is the tensor's principal value of largest size. A coupling is the size of eQVzz/h, for the isotope's tabulated quadrupole moment Q (Stone, IAEA, INDC(NDS)-0833, 2021). A site's number counts its element's sites in the structure's order.", "Spin–orbit coupling is left out, which can move the gradients at and beside Ta. In our tests it moved some heavy elements' by next to nothing, and Bi's in Bi₂Se₃ by over half."], "caution": "Some of these results are doubtful; see the notes after them.", "values": {"sites": {"Ta1": {"Vzz_1e21_V_per_m2": 61.6, "asymmetry": 0.0, "isotope": "181Ta", "quadrupole_coupling_size_MHz": 4719, "highest_NQR_line_MHz": 1011}, "Ta2": {"Vzz_1e21_V_per_m2": 2.78, "asymmetry": 0.0, "isotope": "181Ta", "quadrupole_coupling_size_MHz": 213, "highest_NQR_line_MHz": 45.6}, "V": {"Vzz_1e21_V_per_m2": -2.55, "asymmetry": 0.58, "Vzz_axis": "at right angles to c", "isotope": "51V", "quadrupole_coupling_size_MHz": 3.2, "highest_NQR_line_MHz": 0.662}}}, "structure": {"cell": {"a": 5.143, "c": 8.269}, "sites": [["Ta", "2a", 0, 0, 0], ["Ta", "4f", "1/3", "2/3", 0.0633], ["V", "6h", 0.826, 0.652, 0.25]], "relaxed_in": "r²SCAN", "starting_structure": "a calculated one from the Open Quantum Materials Database"}, "ground_state": {"method": "r²SCAN", "program": "dft", "energy_above_hull_meV_per_atom": 23, "magnetic_order": "none"}, "notes_on_the_results": {"notes": ["By Löwdin's projections, V's d orbitals hold 3.99 electrons, and dxy + dx²−y² − (dxz + dyz)/2 − dz² is +0.03, with z along the axis of Vzz. These counts move charge from anions to cations, so they compare only between sites with like neighbours, and to about 0.03 electron. A positive imbalance makes Vzz more positive, but uneven p orbitals, which aren't counted, often outweigh it.", "At Ta1 and Ta2, a coarser mesh of k-points may change the gradient by up to a quarter, or by 0.04 × 10²¹ V/m² where it is small.", "The remaining notes are on the crystal's structure and ground state.", "Spin–orbit coupling takes the ground state's density of states at the Fermi level from 0.64 to 0.50 per eV per atom."]}, "run_times": {"this_property": ["r²SCAN single point with electric field gradients (12 atoms, 1,176 k-points): 9 s on 16 vCPUs (AMD EPYC).", "r²SCAN single point with electric field gradients (12 atoms, 600 k-points): 19 s on 4 vCPUs (AMD EPYC).", "r²SCAN single point (12 atoms, 600 k-points): 23 s on 4 vCPUs (AMD EPYC).", "Together these used 5.2 vCPU-minutes."]}}